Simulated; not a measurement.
{"formula": "Rb2CuCl4", "space_group": "Cmce", "property": "the elastic constants, and the bulk, shear and Young's moduli", "method": {"name": "small strains, starting from the crystal as relaxed in r²SCAN", "program": "our DFT code", "run_in": "r²SCAN", "as_run": ["Our DFT code strained the relaxed crystal, in r²SCAN."], "in_general": "The cell is strained slightly along each independent direction, its atoms are relaxed, and the elastic constants are read from the stresses, in the ground state's own method and magnetic order. The moduli are Hill's means for a dense polycrystal at 0 K. They say how a perfect crystal gives at first, and nothing of when it yields or breaks. Our DFT code, VASP or ABINIT gives the forces and stresses, and our own scripts fit the constants to them. Outside our DFT code they also relax the atoms, and they correct VASP's stress for its cutoff."}, "notes": ["Our DFT code strained the relaxed crystal, in r²SCAN."], "values": {"bulk_modulus_in_GPa": 18, "shear_modulus_in_GPa": 9, "Young's_modulus_in_GPa": 22}, "structure": {"cell": {"a": 15.665, "b": 7.148, "c": 7.148}, "sites": [["Rb", "8d", 0.3613, 0, 0], ["Cu", "4a", 0, 0, 0], ["Cl", "8d", 0.1507, 0, 0], ["Cl", "8f", 0, 0.225, 0.225]], "relaxed_in": "r²SCAN", "starting_structure": "a measured one from the Crystallography Open Database"}, "notes_on_the_results": {"notes": ["Elastic constants in GPa (atoms relaxed under strains of about 1%, x along a and y in the plane of a and b): C₁₁ = 43.1, C₁₂ = 11.5, C₁₃ = 11.5, C₂₂ = 29.0, C₂₃ = 8.9, C₃₃ = 29.0, C₄₄ = 13.7, C₅₅ = 5.3, C₆₆ = 5.2.", "A polycrystal, by Hill's mean: bulk modulus 17.9 GPa, shear modulus 8.7 GPa, Young's modulus 22.4 GPa, Poisson's ratio 0.29."]}, "run_times": {"this_calculation": ["Our DFT code, r²SCAN relaxation in a fixed cell for the elastic constants, 7 runs (14 atoms, 144 k-points, spin-polarised): from 28 s (1 step) to 79 s (4 steps) on 16 vCPUs, summing to 5.3 min.", "Our DFT code, r²SCAN single point for the elastic constants (14 atoms, 144 k-points, spin-polarised): 12 s on 16 vCPUs (Intel Xeon).", "Together these used 88 vCPU-minutes."]}}